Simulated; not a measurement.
{"material": "amorphous As₅₀Se₃₇Te₁₃", "family": "selector and phase-change alloys", "design": {"base": "As", "second": "Se", "second_percent": 37, "third": "Te", "third_percent": 13, "fourth": null, "fourth_percent": 0}, "nominal_atomic_percent": {"As": 50.0, "Se": 37.0, "Te": 13.0}, "method": "A learned potential (a NEP) cooled 6 melts of about 100 atoms (starting temperature 1200 K) at 0.7 K/ps, under 0.3 GPa, and another, PET-MAD, annealed them. r²SCAN+rVV10 then relaxed each glass's atoms and volume at 0 K. The melts were cooled under a load, which was chosen to bring six trial glasses near their measured densities. So fast a quench leaves more disorder than a real glass has, and the composition may really crystallise or unmix. VASP then calculated the cells in r²SCAN+rVV10 at one k-point, without spin. A cell counts as relaxed if no force is over 0.15 eV/Å. A learned potential proposes how the ions follow a strain or a field, and directions in which it slides are pinned. That can leave one cell's modulus a fifth too high. The moduli are Voigt's averages, an upper bound. Neighbours are counted within 0.4 Å of the sum of their covalent radii but not across four-membered rings, and their means are over the atoms. The mean bond length averages each kind of bond's median. The formation energy is from the elements' crystals and molecules, whose runs had their own cutoff and k-meshes, with no correction. The electrons' responses are plain r²SCAN's. The spectrum is of independent electrons on a finer mesh, with the empty bands raised by HSE06's shift. Tauc's line is fitted where α is 100,000 to 400,000 per cm. The index is at 1550 nm, from that spectrum alone. The index leaves out the defects' absorption, below the Tauc gap or under 0.25 eV in r²SCAN. A nearly gapless cell's index can be a fifth from the others'.", "check_against_measurements": {"summary": "Against measurements on chalcogenide films and glasses, this method's mean error, and its root-mean-square error in a change, were: density 3% low and 4% (32 cases, and 1 with no value); Young's modulus 14% low and 20% (32 cases); index 7% high and 11% (18 cases); dielectric constant κ 4% high and 24% (8 cases, and 2 with no value); Tauc gap 22% low and 29% (27 cases). Over amorphous materials of all sorts, they were 1% high and 2% for 50 bond lengths, and 1% high and 13% for 53 coordination numbers. Between like materials the Tauc gap did no better than predicting no change. There were too few cases to judge dielectric constant κ. No formation energy or thermal conductivity was compared.", "properties": {"density": {"bar": "met", "least_change_taken_as_resolved": "10%"}, "Young's modulus": {"bar": "missed, with an error in a change of 20%, against a bar of 13% and 44% for predicting no change", "least_change_taken_as_resolved": "22%"}, "refractive index": {"bar": "missed, with an error in a change of 11%, against a bar of 3.5% and 22% for predicting no change", "least_change_taken_as_resolved": "13%"}, "mean bond length": {"bar": "missed, with an error in a change of 2.7% among films, against a bar of 2% and 22% for predicting no change", "least_change_taken_as_resolved": "4%"}, "mean coordination number": {"bar": "missed, with an error in a change of 13% (15% among films), against a bar of 10% and 69% for predicting no change", "least_change_taken_as_resolved": "17%"}}, "failed": {"Tauc gap, between like materials": "an error in a change of 29%, against a bar of 9% and 24% for predicting no change"}}, "remarks": ["Tauc's line is fitted to the cells' mean r²SCAN spectrum of independent electrons, raised by that much, where α is 100,000 to 400,000 cm⁻¹."], "density_g_per_cm3": {"mean": 4.7, "standard_error": 0.024, "cells": 6}, "youngs_modulus_gpa": {"mean": 17.386, "standard_error": 1.2, "cells": 6}, "refractive_index": {"mean": 3.312, "standard_error": 0.066, "cells": 4}, "static_dielectric_constant": {"mean": 13.93, "standard_error": 1.152, "cells": 4}, "tauc_gap_ev": {"mean": 1.099, "standard_error": 0.054, "cells": 4}, "mean_coordination": {"mean": 2.51, "standard_error": 0.01, "cells": 6}, "mean_bond_length_angstrom": {"mean": 2.49, "standard_error": 0.002, "cells": 6}, "formation_energy_ev_per_atom": {"mean": 0.023, "standard_error": 0.001, "cells": 6}, "reuss_lower_bound_on_youngs_modulus_gpa": 15.287, "neighbours": {"As": {"As": {"number": 1.153, "median_distance_angstrom": 2.505}, "Se": {"number": 1.423, "median_distance_angstrom": 2.425}, "Te": {"number": 0.427, "median_distance_angstrom": 2.651}}, "Se": {"As": {"number": 1.923, "median_distance_angstrom": 2.425}, "Te": {"number": 0.059, "median_distance_angstrom": 2.56}}, "Te": {"As": {"number": 1.641, "median_distance_angstrom": 2.651}, "Se": {"number": 0.167, "median_distance_angstrom": 2.56}, "Te": {"number": 0.308, "median_distance_angstrom": 2.783}}}, "spectrum": {"note": "Near and below the gap it includes the defect states that so fast a quench leaves.", "photon_energy_ev": [0.1, 0.6, 1.1, 1.6, 2.1, 2.6, 3.1, 3.6, 4.1], "epsilon_2": [0.0, 0.0, 0.945, 2.604, 6.5, 9.163, 10.994, 11.678, 11.69]}, "notes_on_the_results": {"remarks": ["HSE06's highest filled and lowest empty levels at Γ, which may be a defect's, lie 0.95, 1.13, 1.38, 0.96 eV apart in the cells. It puts the six levels on each side of the gap 0.42 eV further apart, on average, than r²SCAN does.", "The cells' own indices are 3.184, 3.346, 3.233, 3.478, and those cells' mean density is 4.707 g/cm³."]}, "run_times": ["melt and quench on a learned NEP in LAMMPS, and an anneal on PET-MAD-S 1.6, 6 runs (100 atoms): 748 to 843 s each on 4 vCPUs (Intel Xeon).", "r²SCAN+rVV10 relaxation in VASP, 6 runs (100 atoms): 609 to 1,824 s each on 16 vCPUs (AMD EPYC, Intel Xeon).", "r²SCAN response to a field in VASP, 4 runs (100 atoms): 1,416 to 2,612 s each on 16 vCPUs (AMD EPYC, Intel Xeon).", "r²SCAN+rVV10 force constants in VASP, 4 runs (100 atoms): 373 to 573 s each on 16 vCPUs (AMD EPYC, Intel Xeon).", "r²SCAN+rVV10 elastic constants in VASP, 6 runs (100 atoms): 935 to 1,528 s each on 16 vCPUs (AMD EPYC, Intel Xeon).", "HSE06 levels in VASP, 4 runs (100 atoms): 181 to 256 s each on 16 vCPUs (AMD EPYC).", "r²SCAN optical spectrum in VASP, 4 runs (100 atoms): 434 to 709 s each on 16 vCPUs (AMD EPYC, Intel Xeon)."]}